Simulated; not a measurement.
{"formula": "Y3Ir2Si2", "space_group": "Cmcm", "property": "relaxed structure and formation energy", "method": {"name": "r²SCAN", "program": "dft", "known_error": "On alloys and other crystals with few anions or none in our tests, it missed measured formation enthalpies by 0.05 eV per atom and volumes by 1.5% on average. Its competing phases and elements may have used any of our builds. Put on one zero, their energies agreed within 0.13 meV per atom in nine of ten, but about one magnetic run in fifty ended in another state."}, "notes": ["A learned potential took the relaxation's first steps, and DFT finished it. No distortion of lower symmetry was looked for, except any that an order of spins or orbitals brings, so the crystal may be unstable against one.", "The values with spin–orbit coupling rest on a further run, with no atom moved. All the others leave it out.", "The hull is built from a list of measured and predicted phases of these elements, in the same method. Most of those were relaxed by a learned potential and then loosely by DFT, which in a few left the potential's cell as it was.", "In our tests the cohesive energies of 22 transition metals missed by 0.4 eV per atom on average, and a compound carries its elements' errors in proportion.", "The states at the Fermi level are averaged over about 0.1 eV.", "A label such as Y1 counts that element's sites, in the structure's order.", "The formation energy is relative to hcp Y (ferromagnetic in r²SCAN, unlike the real metal; the moments lower that metal by about 40 meV per Y atom), fcc Ir and diamond Si."], "structure": {"cell": {"a": 4.064, "b": 10.384, "c": 13.24}, "sites": [["Y", "4c", 0, 0.0159, 0.25], ["Y", "8f", 0, 0.2757, 0.6045], ["Ir", "4a", 0, 0, 0], ["Ir", "4c", 0, 0.3131, 0.25], ["Si", "8f", 0, 0.4366, 0.0889]], "relaxed_in": "r²SCAN", "before_relaxation": {"source": "a guess, made by putting other elements into another crystal's structure, and relaxing or resizing it with learned potentials", "space_group": "Cmcm", "cell": {"a": 4.062, "b": 10.365, "c": 13.327}, "sites": [["Y", "4c", 0, 0.0121, 0.25], ["Y", "8f", 0, 0.2807, 0.6038], ["Ir", "4a", 0, 0, 0], ["Ir", "4c", 0, 0.3087, 0.25], ["Si", "8f", 0, 0.4319, 0.089]]}}, "values": {"formation_energy_eV_per_atom": -1.074, "energy_above_hull_meV_per_atom": 0, "cohesive_energy_eV_per_atom": 6.21, "band_gap_eV": 0.0, "states_at_fermi_level_per_eV_per_atom": 0.46, "unenhanced_sommerfeld_coefficient_mJ_per_K2_per_mol_of_atoms": 1.08, "density_g_per_cm3": 8.41, "volume_Å3_per_atom": 19.96, "magnetic_order": "none", "formation_energy_with_spin_orbit_eV_per_atom": -1.071, "band_gap_with_spin_orbit_eV": 0.0, "states_at_fermi_level_with_spin_orbit_per_eV_per_atom": 0.45, "dimensions_of_bonding": 3, "is_polar": false, "nearest_neighbours_Å": {"Ir–Si": 2.44, "Y–Ir": 2.93}, "neighbours": {"Y1": "5 Ir (2 at 2.93, 1 at 3.09 and 2 at 3.31 Å), 4 Si at 3.06 Å and 6 Y (4 at 3.54 and 2 at 3.59 Å)", "Y2": "5 Ir (2 at 2.95, 1 at 3.18 and 2 at 3.39 Å), 4 Si (1 at 3.00, 2 at 3.01 and 1 at 3.06 Å) and 5 Y (2 at 3.47, 2 at 3.54 and 1 at 3.59 Å)", "Ir1": "4 Si at 2.44 Å and 8 Y (2 at 3.18, 2 at 3.31 and 4 at 3.39 Å)", "Ir2": "2 Si at 2.49 Å (118° apart) and 7 Y (2 at 2.93, 4 at 2.95 and 1 at 3.09 Å)", "Si": "3 Ir (2 at 2.44 and 1 at 2.49 Å), 1 Si at 2.70 Å and 6 Y (1 at 3.00, 2 at 3.01 and 3 at 3.06 Å)"}, "lowest_mixture_of_other_formulas": [{"formula": "Y4Ir4Si3", "space_group": "C2/c", "share_of_atoms": 0.752, "formation_energy_eV_per_atom": -1.129, "structure_is_by_analogy": true}, {"formula": "Y5Si3", "space_group": "P6_3/mcm", "share_of_atoms": 0.215, "formation_energy_eV_per_atom": -0.784, "structure_is_from": "the Materials Project"}, {"formula": "Y5Ir3", "space_group": "P4/ncc", "share_of_atoms": 0.033, "formation_energy_eV_per_atom": -0.832, "structure_is_from": "the Materials Project"}], "energy_above_that_mixture_meV_per_atom": -29}, "notes_on_the_results": {"notes": ["Learned potentials relaxed some other structures of this formula and put them higher, and DFT didn't calculate them, so one may still be lower. The nearest is in space group Pbcm, and is estimated to lie about 5 meV per atom higher.", "The relaxed crystal is itself among the listed phases, one built by analogy with a form of Sm₃Ir₂Si₂.", "No lower state came from starting with parallel or opposed spins."]}, "run_times": {"relaxation_and_ground_state": ["The learned potential PET-MAD, first guess at the structure, which DFT may not use (14 atoms): 12 s on 4 vCPUs (Intel Xeon).", "r²SCAN single point, 2 runs (14 atoms): 8 s (180 k-points, light settings) and 26 s (40 k-points, spin-polarised) on 4 vCPUs (AMD EPYC).", "r²SCAN single point, 9 runs: from 10 s (14 atoms, 180 k-points, spin-polarised, light settings) to 33 s (28 atoms, 90 k-points, spin-polarised, light settings) on 16 vCPUs (AMD EPYC), summing to 2.4 min.", "r²SCAN relaxation (14 atoms, 180 k-points, 5 steps): 12 s on 16 vCPUs (AMD EPYC).", "r²SCAN single point with band energies (14 atoms, 160 k-points, bands at 147 k-points): 16 s on 16 vCPUs (AMD EPYC).", "r²SCAN single point with density of states (14 atoms, 96 k-points, 768-point k-mesh for the density of states): 15 s on 16 vCPUs (AMD EPYC).", "r²SCAN+SOC single point with density of states (14 atoms, 96 k-points, 768-point k-mesh for the density of states): 46 s on 16 vCPUs (AMD EPYC).", "Together these used 65 vCPU-minutes."]}}